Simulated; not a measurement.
{"formula": "SrPtZn", "space_group": "Pnma", "property": "surface energy and work function", "of": {"face": "(0 0 1)", "termination": "Zn, with Pt at 0.14 Å beneath it as cut"}, "method": {"name": "r²SCAN on a slab", "program": "dft", "known_error": "In our r²SCAN tests, work functions were 0.2 eV too low on average and up to 0.7 (37 faces of 16 crystals), and five elements' mean surface energies within 21% of measurement; compounds' are untested."}, "notes": ["The surface stress is rough: in our test on one face of a metal, it went from 0.8 to 1.9 N/m with the mesh and the thickness.", "The slab is bare and stoichiometric. A learned potential (PET-OMat) chose its cut and starting positions, from which r²SCAN relaxed it. A reconstruction may have been missed, and no other thickness was tried.", "The values leave out spin–orbit coupling."], "structure": {"cell": {"a": 7.448, "b": 4.502, "c": 7.785}, "sites": [["Sr", "4c", 0.0085, 0.25, 0.1935], ["Pt", "4c", 0.2978, 0.25, 0.903], ["Zn", "4c", 0.1652, 0.25, 0.5794]], "relaxed_in": "r²SCAN", "starting_structure": "a calculated one from the Materials Cloud three-dimensional crystals database, as copied in the data set Massive Atomic Diversity", "slab": {"atoms": 24, "thickness_A": 15.6, "surface_cell": {"a": 4.5, "b": 7.45, "gamma": 90.0}}}, "values": {"surface_energy_J_per_m2": 0.93, "work_function_eV": 3.58, "tensile_surface_stress_averaged_over_directions_N_per_m": 0.7, "outer_atoms_move_out_from_slab_middle_A": {"Zn": -0.13}}, "ground_state": {"method": "r²SCAN", "program": "dft", "energy_above_hull_meV_per_atom": 6, "magnetic_order": "none"}, "notes_on_the_results": {"notes": ["The cut breaks 11.9 Pt–Zn (2.65 Å), 11.9 Sr–Pt (3.12 to 3.51 Å), 11.9 Sr–Zn (3.22 to 3.32 Å) and 6.0 Sr–Sr (3.76 Å) bonds per nm², for the two new faces together.", "Another cut of this face gives 0.89 J/m².", "The remaining notes are on the crystal's structure and ground state.", "The crystal lies 6 meV per atom above another structure of this formula, one from Alexandria in space group P6_3/mmc."]}, "run_times": {"this_property": ["The learned potential PET-OMat, first guess at the structure, which DFT may not use (12 atoms): 10 s on 4 vCPUs (AMD EPYC).", "The learned potential PET-OMat, screening and relaxations of candidate slabs, 3 runs (at most 112 atoms): from 38 s (1 face) to 3.4 min (14 faces) on 16 vCPUs, summing to 4.8 min.", "r²SCAN relaxation in a fixed cell, 4 runs (24 atoms, cell with vacuum): from 26 s (32 k-points, 4 steps) to 1.7 min (40 k-points, 7 steps) on 16 vCPUs (AMD EPYC), summing to 3.3 min.", "r²SCAN single point, 7 runs: from 19 s (12 atoms, 756 k-points) to 1.9 min (24 atoms, 96 k-points, cell with vacuum) on 16 vCPUs (AMD EPYC), summing to 5.3 min.", "Together these used 3.6 vCPU-hours.", "These runs were for 4 cuts of its faces together."]}}